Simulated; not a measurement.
{"formula": "Pb3Mn5V2O16", "space_group": "P-3m1", "property": "dielectric response", "method": {"name": "r²SCAN+U (U = 1.7 eV on Mn and 1 eV on V) finite displacements for the vibrations and the Born charges, by forces and Berry phases, and HSE06 perturbation theory for the electronic permittivity, at 0 K, in its magnetic order", "program": "dft", "known_error": "In our tests of this method on magnetic insulators in which HSE06 gave a value, most of them with a U, the electronic permittivity was typically 5% from the measured one (12 crystals, whose mean errors reached 10%), and the static one typically 7% (15, many measured at room temperature, whose mean errors reached 21%)."}, "notes": ["Perturbation theory here doesn't take r²SCAN with spin, so the electronic permittivity is HSE06's, on the same structure.", "The indices and the reflectance, at normal incidence, hold well below the gap and above the vibrations, and the polarisability is by Clausius and Mossotti's relation. A single permittivity is a mean over directions, and the single index and the reflectance follow from the mean electronic permittivity. The principal indices are listed lowest first, and the birefringence is their spread.", "Tensors have x along a and y in the plane of a and b, and a Born tensor is that of the atom at its site's listed position, with a row for each direction of the field. An element's sites are numbered in the structure's order.", "The listed frequencies are harmonic, at Γ and transverse, with each degenerate set given once, and a negative one is imaginary. Stability away from Γ wasn't calculated.", "The values leave out spin–orbit coupling.", "The remaining notes are on the crystal's structure and ground state.", "In our tests on oxides of divalent Mn or Ni, the gap in r²SCAN with a U was mostly too narrow, by up to 1.8 eV.", "r²SCAN+U can choose the wrong magnetic order, or give one to a crystal that really has none."], "caution": "Some of these results are doubtful; see the notes after them.", "structure": {"cell": {"a": 5.732, "c": 11.391}, "sites": [["Pb", "1a", 0, 0, 0], ["Pb", "2d", "1/3", "2/3", 0.2354], ["Mn", "2c", 0, 0, 0.3091], ["Mn", "3f", 0.5, 0, 0.5], ["V", "2d", "1/3", "2/3", 0.8628], ["O", "2d", "1/3", "2/3", 0.0088], ["O", "2d", "1/3", "2/3", 0.5844], ["O", "6i", 0.1664, 0.8336, 0.8168], ["O", "6i", 0.1773, 0.8227, 0.4071]], "relaxed_in": "r²SCAN+U (U = 1.7 eV on Mn and 1 eV on V)", "starting_structure": "a measured one from the Crystallography Open Database"}, "values": {"static_permittivity": null, "electronic_permittivity": 6.03, "ionic_permittivity": null, "refractive_index": 2.46, "principal_refractive_indices": [2.358, 2.504, 2.504], "birefringence": 0.146, "reflectance_below_the_gap": 0.178, "electronic_polarisability_Å3_per_formula_unit": 48.5, "static_permittivity_tensor": null, "electronic_permittivity_tensor": [[6.27, 0, 0], [0, 6.27, 0], [0, 0, 5.56]], "born_charges_e": [{"site": "Pb1", "mean": 3.72, "tensor": [[3.26, 0, 0], [0, 3.26, 0], [0, 0, 4.65]]}, {"site": "Pb2", "mean": 3.67, "tensor": [[2.86, 0, 0], [0, 2.86, 0], [0, 0, 5.29]]}, {"site": "Mn1", "mean": 2.97, "tensor": [[3.01, 0, 0], [0, 3.01, 0], [0, 0, 2.9]]}, {"site": "Mn2", "mean": 3.79, "tensor": [[2.83, 0, 0], [0, 6.83, 1.36], [0, 0.76, 1.72]]}, {"site": "V", "mean": 3.95, "tensor": [[3.94, 0, 0], [0, 3.94, 0], [0, 0, 3.97]]}, {"site": "O1", "mean": -2.15, "tensor": [[-0.83, 0, 0], [0, -0.83, 0], [0, 0, -4.78]]}, {"site": "O2", "mean": -1.97, "tensor": [[-2.65, 0, 0], [0, -2.65, 0], [0, 0, -0.62]]}, {"site": "O3", "mean": -2.52, "tensor": [[-3.39, 1.02, -0.52], [1.02, -2.22, 0.3], [-0.67, 0.39, -1.93]]}, {"site": "O4", "mean": -2.16, "tensor": [[-1.7, -0.98, -0.16], [-0.98, -2.82, 0.09], [0.19, -0.11, -1.95]]}], "infrared_active_frequencies_cm-1": [-38, 50, 58, 78, 98, 113, 167, 207, 234, 249, 303, 339, 348, 366, 390, 395, 441, 505, 511, 564, 607, 622, 728, 800, 904], "permittivity_that_each_adds": null, "other_optical_frequencies_cm-1": [48, 81, 85, 98, 102, 136, 153, 196, 205, 223, 300, 318, 368, 388, 419, 444, 450, 464, 486, 492, 574, 589, 738, 820, 884], "highest_polar_longitudinal_frequency_cm-1": 948}, "ground_state": {"method": "r²SCAN+U", "program": "dft", "energy_above_hull_meV_per_atom": 0, "magnetic_order": "ferromagnetic", "kind_of_order_is_decided_in_this_method": false}, "notes_on_the_results": {"notes": ["Those differ slightly, which adds to the error of any difference between the runs, and can by itself fail a check.", "The static permittivity is too unsure to count as a result. A vibration at Γ is imaginary, at 38i cm⁻¹, so in r²SCAN+U the crystal would distort, unless zero-point motion or heat holds it. The ions' response holds only at a minimum. Moving the atoms along the vibration at 38i cm⁻¹ would lower the space group to Cm or C2, or further, depending on how its components are combined. From the electrons and the real vibrations alone, the static permittivity would be 36.6 in the plane of a and b and 37.0 along c, with a mean of 36.8. That leaves out a polar vibration that came out imaginary or at zero, so a real crystal's value may be far higher for a field along that vibration's dipole.", "The lowest optical vibration's kinetic energy is 63% Pb and 34% O, and the highest one's 81% O and 18% V.", "By site, the lowest vibration's kinetic energy is 57% Pb1 and 25% O1.", "Where the gap without exact exchange is narrow or closed, as it is here, HSE06's electronic permittivity can be far off.", "The structure's symmetry forbids piezoelectricity.", "For comparison, the crystal was relaxed again and calculated wholly in PBEsol, with a U of 3.9 eV on Mn and 2.4 eV on V. Its volume there is 0.3% smaller. Its gap on the k-mesh is then 0.81 eV. That gives a mean electronic permittivity of 7.44 and no firm static one, with the lowest vibration at 45i cm⁻¹. That relaxation, and any run in PBEsol with phonons or Berry phases, count in this record's times, but not in its values.", "The remaining notes are on the crystal's structure and ground state.", "The magnetic order is undecided, since the lowest states are too close to rank with confidence."]}, "run_times": {"this_property": ["r²SCAN+U finite-difference Γ-point phonons with their ground state (26 atoms, 72 k-points, spin-polarised): 8.3 min on 16 vCPUs (AMD EPYC).", "r²SCAN+U single point with Berry-phase polarisation, 22 runs (26 atoms, 196 k-points, spin-polarised): 19 s to 1.8 min each on 16 vCPUs (AMD EPYC), summing to 25 min.", "HSE06 single point (26 atoms, 36 k-points, spin-polarised): 65 s on 16 vCPUs (AMD EPYC).", "HSE06 DFPT permittivity and Born charges with their ground state (26 atoms, 36 k-points, further k-points of its own for the field's response, spin-polarised): 6.8 min on 32 vCPUs (AMD EPYC).", "r²SCAN+U finite-difference Γ-point phonons with their ground state (26 atoms, 375 k-points, spin-polarised): 52 min on 16 vCPUs (AMD EPYC).", "PBEsol+U single point (26 atoms, 36 k-points, spin-polarised): 14 s on 4 vCPUs (AMD EPYC).", "PBEsol+U single point (26 atoms, 192 k-points, spin-polarised): 15 s on 16 vCPUs (AMD EPYC).", "PBEsol+U relaxation, 2 runs (26 atoms, spin-polarised): 20 s (196 k-points, 2 steps) and 25 s (75 k-points, 8 steps) on 16 vCPUs (AMD EPYC).", "PBEsol+U single point with band energies, 3 runs (26 atoms, 196 k-points, spin-polarised): from 20 s (bands at 19 k-points) to 30 s (bands at 70 k-points) on 16 vCPUs (AMD EPYC), summing to 77 s.", "PBEsol+U DFPT Γ-point phonons, permittivity and Born charges with their ground state (26 atoms, 72 k-points, further k-points of its own for the field's response, spin-polarised): 4.0 min on 16 vCPUs (AMD EPYC).", "Together these used 28 vCPU-hours."]}}